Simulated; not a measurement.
{"material": "amorphous SiO₂/largely crystalline HfO₂ with an oxide layer of Pr, at 3.6×10¹⁴ cations/cm²", "family": "thinner and thicker dipole layers between amorphous silica and largely crystalline hafnia", "design": {"dopant": "Pr", "codopant": null, "share": 50, "cations": 4}, "added_cations_1e14_per_cm2": {"Pr": 3.63}, "method": "Learned potentials made this structure. NEP89 quenched the two films, and PET-MAD relaxed them, and then, with every mass set to 25 u, melted the middle of the stack at 5000 K, held it at 3200 K for 4.5 ps, cooled it to 1400 K in 9 ps and then to 100 K, and relaxed it. r²SCAN in our DFT code at 500 eV (PAW, Γ point, dipole correction) then relaxed it for up to 12 steps, towards 0.12 eV/Å. Atoms tagged 0 stayed where the potentials put them, and those tagged 2 moved as one body. The undoped stacks' and crystalline oxides' values were calculated beforehand in our DFT code, with the same PAW files. A threshold shift is the vacuum step of a blank, which is the same stack with a layer of HfO₂, less this stack's. The learned potential is poor for open 4f shells, so it melted La in place of Pr, and only the DFT relaxation tells the two apart. There Pr is trivalent, with its 4f electrons held in the core, so their levels are left out of the gap. The blank's layer has as many cations as this one. What HSE06 adds to the blank is taken from a blank with eight. No cell was tested for whether bonds still join the silica to the hafnia.", "check_against_measurements": "At this dose the method failed its check. With La, Al and Y, mean shifts from the blank were 0.165 V off, where predicting no shift gives 0.166, though the three came out in the measured order. From the stack with no layer, which wasn't the check's zero, they were 0.05 V off. The measured values were interpolated or scaled from other doses, and the other elements and quantities are unchecked at this one. No measured shift was compared for Pr.", "limits": "There is no silicon channel, gate metal or fixed charge, and the layer was put at the interface by hand. The potentials have no explicit long-range electrostatics. PET-MAD's energies favour large dipoles more than r²SCAN's do, so it probably exaggerates differences between layers. The slab's free faces can set its gap. The melt's height is fixed by an assumed volume for each oxide, which the added thickness mostly repeats.", "note": "This is one small glass. Its step scatters from glass to glass by 0.6 to 1.2 V, depending on the layer, so only the mean of many is a prediction. A state's shares are as our DFT code divides it among the atoms, and another division would give other shares.", "caution": "Some of these results are doubtful; see the notes after them.", "zero_of_the_shifts": "The blank only adds HfO₂ to HfO₂, which should shift nothing, yet its vacuum step lies 0.21 ± 0.05 V from that of the stack with no layer, for an unknown cause. So the zero of these shifts is unsure by about that much, and those from the blank were mostly more negative than the measured ones.", "threshold_shift_of_all_cells_V": {"mean": -0.309, "standard_error": 0.072, "cells": 127, "mean_from_the_stack_with_no_layer": -0.095}, "r2SCAN": {"vacuum_step_hafnia_less_silica_eV": -0.965, "slab_gap_eV": 4.089, "highest_filled_state_shares": {"O": 0.94, "Si": 0.0, "Hf": 0.06, "Pr": 0.01}, "lowest_empty_state_shares": {"O": 0.39, "Si": 0.0, "Hf": 0.6, "Pr": 0.0}, "threshold_shift_V": -0.432, "largest_force_left_eV_per_angstrom": 0.106, "dopants": {"Pr": {"effective_coordination_number": 5.29, "oxygen_bond_angstrom": 2.401, "share_of_its_oxygens_on_Si": 0.43, "share_of_its_oxygens_on_Hf": 0.76}}, "Si_O_Si_bridges": 44, "oxygens_on_one_Si": 9, "O_O_bonds": 0}, "structure_from_the_learned_potentials": {"cell_angstrom": [10.5, 10.5, 28.0], "elements": "O Si Si Si O O O Si O O O Si Si O Si O Si Si Si O Si O O Si O O O Si Si O O O O O Si O O Si O O Si O O O O Si O O Si O O O O Si O Si O O O Si Si O O Si O O O O O O O O O O O O O O O Hf O O O Hf O O O Hf O O Hf O Hf O O O O Hf O O O Hf O O Hf O O Hf Hf Hf O O O Hf O Hf O O O O O Hf Hf Hf Hf O O O Hf Hf O O Hf O O O Hf Hf Hf O Hf O O O Pr O O O O Pr Pr O Pr O", "tags": "0011110000011011100100011010011000111010011111001101010011111000110111101221211111121212122121112112222112212112212122121212211112221222112122211111111111", "positions_angstrom": [[3.377, 3.662, 5.884], [4.443, 4.417, 6.868], [7.105, 6.482, 9.14], [8.317, 4.34, 13.665], [7.71, 10.182, 11.484], [9.667, 4.989, 12.974], [4.053, 10.207, 8.333], [3.452, 9.07, 7.33], [10.32, 10.194, 5.698], [0.429, 7.787, 6.981], [9.6, 4.135, 7.196], [3.265, 0.214, 12.568], [4.687, 10.204, 9.856], [0.727, 4.237, 5.24], [4.606, 8.113, 11.988], [4.094, 9.308, 13.092], [2.148, 6.608, 10.862], [1.226, 7.245, 8.329], [0.24, 4.218, 8.314], [1.369, 5.666, 11.974], [5.361, 7.169, 6.812], [0.87, 9.965, 8.152], [9.397, 2.346, 5.207], [7.553, 0.776, 10.276], [0.791, 1.226, 10.026], [4.699, 8.564, 6.426], [6.886, 5.166, 10.088], [9.644, 3.925, 5.609], [10.428, 0.563, 8.828], [2.764, 7.875, 11.643], [8.911, 0.366, 9.434], [4.219, 6.012, 6.745], [7.773, 5.666, 7.84], [6.551, 6.678, 5.82], [1.018, 2.725, 10.563], [5.034, 3.652, 10.868], [10.424, 3.671, 9.782], [0.819, 9.331, 6.652], [7.146, 4.262, 12.517], [2.749, 7.837, 8.168], [1.814, 3.294, 6.087], [7.782, 7.622, 10.16], [3.686, 1.471, 13.48], [5.04, 3.766, 18.703], [4.579, 6.494, 12.368], [4.136, 6.043, 13.874], [6.019, 4.172, 6.475], [0.948, 5.666, 8.426], [6.651, 3.843, 11.028], [6.131, 0.42, 9.579], [9.992, 1.498, 7.574], [1.661, 10.371, 12.665], [1.41, 1.772, 5.676], [3.774, 4.131, 9.958], [2.364, 9.515, 6.202], [7.235, 5.285, 6.33], [4.87, 8.706, 10.472], [2.537, 3.174, 10.363], [1.017, 7.445, 9.96], [0.682, 4.463, 12.873], [7.748, 8.508, 11.591], [4.112, 3.984, 8.393], [5.928, 7.349, 8.34], [10.37, 1.303, 5.993], [6.349, 8.19, 12.413], [0.665, 2.961, 12.134], [1.483, 3.366, 7.685], [7.429, 2.392, 10.666], [3.787, 0.448, 11.002], [1.384, 4.146, 14.285], [3.237, 5.666, 10.133], [8.346, 4.826, 5.214], [1.812, 9.276, 15.3], [3.37, 5.296, 20.976], [10.369, 0.044, 20.973], [7.203, 7.066, 16.84], [6.868, 7.823, 20.785], [5.12, 6.973, 14.793], [3.086, 3.742, 16.602], [3.64, 8.334, 15.53], [5.371, 9.05, 18.637], [3.173, 9.451, 17.491], [8.74, 10.073, 15.487], [10.37, 3.822, 22.361], [0.226, 9.611, 17.774], [8.618, 2.528, 22.733], [10.105, 4.208, 17.292], [1.619, 1.158, 21.255], [5.121, 6.603, 19.19], [5.118, 7.78, 22.741], [3.37, 3.82, 22.358], [8.702, 1.623, 19.088], [5.121, 1.157, 21.255], [8.356, 9.072, 18.567], [2.701, 6.844, 14.295], [1.654, 1.358, 18.852], [3.368, 2.569, 20.772], [5.062, 0.102, 17.395], [1.702, 3.955, 18.822], [1.623, 4.968, 22.792], [3.369, 0.042, 20.97], [8.619, 6.414, 21.272], [1.618, 2.528, 22.726], [8.94, 8.233, 12.666], [3.573, 7.842, 18.713], [8.62, 10.224, 22.789], [10.37, 5.298, 20.98], [6.665, 2.64, 18.682], [10.368, 9.077, 22.368], [1.661, 0.294, 16.844], [4.992, 1.274, 19.131], [5.119, 2.526, 22.727], [10.362, 2.573, 20.774], [8.528, 5.462, 16.874], [5.12, 4.967, 22.791], [8.78, 0.169, 17.409], [10.36, 7.824, 20.786], [8.617, 7.781, 22.747], [5.343, 9.445, 15.754], [6.868, 2.571, 20.773], [4.073, 4.463, 14.048], [8.619, 1.161, 21.258], [6.841, 7.647, 18.691], [5.122, 6.409, 21.269], [6.871, 3.82, 22.36], [10.278, 1.474, 16.954], [3.451, 6.944, 16.952], [7.497, 4.067, 17.708], [0.051, 2.737, 18.595], [3.369, 9.076, 22.364], [6.871, 5.296, 20.977], [1.62, 10.223, 22.786], [10.202, 7.882, 18.596], [5.118, 10.223, 22.787], [1.617, 7.781, 22.739], [8.621, 4.969, 22.793], [3.003, 2.879, 14.799], [3.367, 2.821, 18.484], [6.87, 9.075, 22.367], [8.614, 6.509, 19.099], [1.62, 6.41, 21.269], [6.87, 0.043, 20.973], [3.367, 7.821, 20.784], [6.866, 1.067, 17.266], [0.98, 8.291, 13.271], [10.114, 6.88, 16.87], [1.514, 1.517, 15.188], [3.57, 1.365, 16.824], [1.604, 7.042, 19.01], [7.208, 8.133, 14.758], [10.017, 1.165, 14.216], [8.67, 2.859, 14.175], [1.596, 5.441, 16.85], [8.025, 5.384, 14.886]]}, "structure_after_r2SCAN": {"cell_angstrom": [10.5, 10.5, 28.0], "elements": "O Si Si Si O O O Si O O O Si Si O Si O Si Si Si O Si O O Si O O O Si Si O O O O O Si O O Si O O Si O O O O Si O O Si O O O O Si O Si O O O Si Si O O Si O O O O O O O O O O O O O O O Hf O O O Hf O O O Hf O O Hf O Hf O O O O Hf O O O Hf O O Hf O O Hf Hf Hf O O O Hf O Hf O O O O O Hf Hf Hf Hf O O O Hf Hf O O Hf O O O Hf Hf Hf O Hf O O O Pr O O O O Pr Pr O Pr O", "tags": "0011110000011011100100011010011000111010011111001101010011111000110111101221211111121212122121112112222112212112212122121212211112221222112122211111111111", "positions_angstrom": [[3.377, 3.662, 5.884], [4.443, 4.417, 6.868], [7.109, 6.487, 9.13], [8.331, 4.309, 13.589], [7.706, 10.185, 11.446], [9.666, 4.966, 12.875], [4.053, 10.207, 8.333], [3.452, 9.07, 7.33], [10.32, 10.194, 5.698], [0.429, 7.787, 6.981], [9.6, 4.135, 7.196], [3.281, 0.196, 12.515], [4.709, 10.218, 9.829], [0.727, 4.237, 5.24], [4.63, 8.102, 11.909], [4.099, 9.277, 13.028], [2.15, 6.598, 10.821], [1.226, 7.245, 8.329], [0.24, 4.218, 8.314], [1.375, 5.665, 11.937], [5.361, 7.169, 6.812], [0.87, 9.965, 8.152], [9.397, 2.346, 5.207], [7.555, 0.786, 10.242], [0.785, 1.221, 10.028], [4.699, 8.564, 6.426], [6.879, 5.178, 10.071], [9.644, 3.925, 5.609], [10.428, 0.563, 8.828], [2.792, 7.875, 11.556], [8.914, 0.353, 9.418], [4.219, 6.012, 6.745], [7.773, 5.666, 7.84], [6.551, 6.678, 5.82], [1.028, 2.718, 10.557], [5.036, 3.647, 10.844], [10.432, 3.664, 9.782], [0.819, 9.331, 6.652], [7.135, 4.252, 12.478], [2.749, 7.837, 8.168], [1.814, 3.294, 6.087], [7.82, 7.631, 10.11], [3.754, 1.424, 13.428], [5.111, 3.677, 18.514], [4.613, 6.476, 12.219], [4.153, 6.001, 13.712], [6.019, 4.172, 6.475], [0.948, 5.666, 8.426], [6.648, 3.842, 10.991], [6.14, 0.443, 9.533], [9.992, 1.498, 7.574], [1.669, 10.395, 12.579], [1.41, 1.772, 5.676], [3.772, 4.124, 9.95], [2.364, 9.515, 6.202], [7.235, 5.285, 6.33], [4.913, 8.72, 10.417], [2.547, 3.154, 10.35], [0.995, 7.446, 9.95], [0.692, 4.468, 12.848], [7.772, 8.516, 11.538], [4.112, 3.984, 8.393], [5.928, 7.349, 8.34], [10.37, 1.303, 5.993], [6.373, 8.177, 12.347], [0.701, 2.952, 12.135], [1.483, 3.366, 7.685], [7.442, 2.403, 10.616], [3.805, 0.452, 10.962], [1.392, 4.191, 14.266], [3.217, 5.652, 10.081], [8.346, 4.826, 5.214], [1.838, 9.236, 15.144], [3.409, 5.194, 20.782], [10.408, -0.057, 20.778], [7.249, 6.986, 16.69], [6.907, 7.721, 20.591], [5.142, 6.899, 14.645], [3.203, 3.712, 16.457], [3.689, 8.291, 15.356], [5.422, 8.983, 18.438], [3.231, 9.405, 17.302], [8.755, 9.972, 15.317], [10.409, 3.72, 22.167], [0.273, 9.554, 17.605], [8.657, 2.426, 22.538], [10.177, 4.123, 17.075], [1.658, 1.057, 21.061], [5.155, 6.535, 18.998], [5.157, 7.679, 22.547], [3.409, 3.718, 22.164], [8.756, 1.503, 18.907], [5.16, 1.056, 21.061], [8.405, 8.991, 18.394], [2.728, 6.814, 14.137], [1.68, 1.282, 18.647], [3.407, 2.467, 20.578], [5.116, 0.044, 17.198], [1.741, 3.862, 18.642], [1.662, 4.866, 22.598], [3.408, -0.06, 20.775], [8.658, 6.312, 21.078], [1.657, 2.426, 22.532], [8.978, 8.234, 12.597], [3.625, 7.789, 18.526], [8.658, 10.123, 22.595], [10.409, 5.196, 20.786], [6.726, 2.554, 18.506], [10.407, 8.976, 22.174], [1.71, 0.241, 16.67], [5.026, 1.182, 18.945], [5.158, 2.425, 22.533], [10.401, 2.471, 20.58], [8.607, 5.404, 16.768], [5.159, 4.865, 22.597], [8.816, 0.08, 17.239], [10.399, 7.723, 20.592], [8.656, 7.68, 22.553], [5.421, 9.362, 15.585], [6.907, 2.469, 20.579], [4.063, 4.422, 13.834], [8.658, 1.059, 21.064], [6.874, 7.581, 18.515], [5.16, 6.308, 21.075], [6.91, 3.718, 22.166], [10.286, 1.395, 16.74], [3.491, 6.904, 16.778], [7.662, 4.017, 17.722], [0.078, 2.66, 18.394], [3.408, 8.974, 22.17], [6.91, 5.194, 20.783], [1.659, 10.121, 22.592], [10.253, 7.825, 18.416], [5.157, 10.121, 22.593], [1.656, 7.68, 22.545], [8.66, 4.867, 22.599], [3.042, 2.863, 14.686], [3.432, 2.744, 18.308], [6.908, 8.974, 22.173], [8.671, 6.432, 18.907], [1.658, 6.309, 21.075], [6.909, -0.059, 20.778], [3.406, 7.719, 20.59], [6.917, 1.009, 17.077], [1.007, 8.278, 13.156], [10.177, 6.82, 16.695], [1.555, 1.519, 15.055], [3.62, 1.31, 16.638], [1.646, 6.954, 18.819], [7.262, 8.045, 14.633], [10.035, 1.12, 14.126], [8.691, 2.841, 14.098], [1.66, 5.381, 16.756], [8.042, 5.366, 14.79]]}, "notes_on_the_results": {"known_limit": "Where our DFT code holds a lanthanide's 4f shell in the core, it uses pslibrary's PAW files with an added f projector. That projector was set by agreement with VASP, so a repeat in VASP isn't wholly independent. "}, "run_times": ["melt and quench of 2 cells with the learned potential PET-MAD, 64 runs (154 atoms): 2,975 to 7,373 s each on 4 vCPUs (AMD EPYC, Intel Xeon).", "r²SCAN relaxation in our DFT code, 128 runs (154 atoms): 126 to 710 s each on 16 vCPUs (AMD EPYC, Intel Xeon).", "HSE06 single point in our DFT code, 4 runs (154 atoms): 412 to 942 s each on 16 vCPUs (AMD EPYC, Intel Xeon)."]}